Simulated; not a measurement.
{"formula": "Co2Pt", "space_group": "Immm", "property": "relaxed structure and formation energy", "method": {"name": "r²SCAN", "program": "dft", "known_error": "On magnetic metals in our tests, it missed measured formation enthalpies by 0.08 eV per atom and volumes by 2% on average. Its competing phases and elements may have used any of our builds. Put on one zero, their energies agreed within 0.13 meV per atom in nine of ten, but about one magnetic run in fifty ended in another state."}, "notes": ["A learned potential took the relaxation's first steps, and DFT finished it. No distortion of lower symmetry was looked for, except any that an order of spins or orbitals brings, so the crystal may be unstable against one.", "The values with spin–orbit coupling rest on a further run, with no atom moved and the spins started along c. All the others leave it out.", "The hull is built from a list of measured and predicted phases of these elements, in the same method. Most of those were relaxed by a learned potential and then loosely by DFT, which in a few left the potential's cell as it was.", "In our tests the cohesive energies of 22 transition metals missed by 0.4 eV per atom on average, and a compound carries its elements' errors in proportion.", "The states at the Fermi level are averaged over about 0.1 eV.", "The formation energy is relative to ferromagnetic fcc Co (lower in r²SCAN than its usual form) and fcc Pt.", "r²SCAN puts the magnetic metals Cr, Fe and Co too low in energy beside many of their compounds, so one that has been made can seem unstable, most of all where that element is among its competing phases. In our tests, the formation energies of CoSb, Co₂P, Zr₂Co, HfCo₂, FeGe, FeSi and Cr₃Si lay about 0.1 to 0.2 eV per atom above measured ones, but those of Pt's alloys with Cr or Fe (CrPt₃, FePt, FePt₃ and Fe₃Pt) lay about as far below.", "r²SCAN can give a metal moments that are too large, or that the real one lacks, and can choose the wrong order."], "values": {"formation_energy_eV_per_atom": -0.053, "energy_above_hull_meV_per_atom": 71, "cohesive_energy_eV_per_atom": 5.1, "band_gap_eV": 0.0, "states_at_fermi_level_per_eV_per_atom": 0.98, "unenhanced_sommerfeld_coefficient_mJ_per_K2_per_mol_of_atoms": 2.31, "density_g_per_cm3": 13.84, "volume_Å3_per_atom": 12.52, "magnetic_order": "ferromagnetic", "kind_of_order_is_decided_in_this_method": true, "net_moment_μB_per_formula_unit": 4.34, "formation_energy_with_spin_orbit_eV_per_atom": -0.048, "band_gap_with_spin_orbit_eV": 0.0, "states_at_fermi_level_with_spin_orbit_per_eV_per_atom": 0.99, "dimensions_of_bonding": 3, "is_polar": false, "nearest_neighbours_Å": {"Co–Co": 2.52, "Co–Pt": 2.58}, "neighbours": {"Co": "7 Co (4 at 2.52, 2 at 2.64 and 1 at 2.79 Å) and 5 Pt (1 at 2.58 and 4 at 2.62 Å) [cuboctahedron]", "Pt": "10 Co (2 at 2.58 and 8 at 2.62 Å) and 2 Pt at 2.64 Å [cuboctahedron]"}, "lowest_mixture_of_other_formulas": [{"formula": "Co3Pt", "space_group": "P6_3/mmc", "share_of_atoms": 0.8, "formation_energy_eV_per_atom": -0.117, "structure_is_from": "the Materials Project"}, {"formula": "CoPt2", "space_group": "I4/mmm", "share_of_atoms": 0.2, "formation_energy_eV_per_atom": -0.152, "structure_is_from": "Alexandria"}], "energy_above_that_mixture_meV_per_atom": 71}, "structure": {"cell": {"a": 2.642, "b": 3.575, "c": 7.951}, "sites": [["Co", "4i", 0, 0, 0.3245], ["Pt", "2a", 0, 0, 0]], "relaxed_in": "r²SCAN", "before_relaxation": {"source": "a calculated one from the Alexandria database", "space_group": "Immm", "cell": {"a": 2.644, "b": 3.621, "c": 7.953}, "sites": [["Co", "4i", 0, 0, 0.3258], ["Pt", "2a", 0, 0, 0]]}}, "notes_on_the_results": {"notes": ["Another structure of this formula, one from Alexandria in space group Pnma, lies 31 meV per atom below the crystal. That structure has a formation energy of −0.084 eV per atom and 12.5 Å³ per atom, and is listed with 12 atoms in its primitive cell. On its own mesh of k-points, that structure's gap is zero in r²SCAN."]}, "run_times": {"relaxation_and_ground_state": ["The learned potential PET-OMat, first guess at the structure, which DFT may not use (3 atoms): 9 s on 4 vCPUs (Intel Xeon).", "r²SCAN single point, 15 runs: from 8 s (3 atoms, 240 k-points, spin-polarised) to 52 s (12 atoms, 288 k-points, spin-polarised, light settings) on 4 vCPUs (Intel Xeon), summing to 7.0 min.", "r²SCAN single point (6 atoms, 1,200 k-points, spin-polarised): 17 s on 16 vCPUs (Intel Xeon).", "r²SCAN relaxation (3 atoms, 1,125 k-points, spin-polarised, 10 steps): 39 s on 4 vCPUs (Intel Xeon).", "r²SCAN relaxation, 6 runs (spin-polarised): from 17 s (6 atoms, 576 k-points, 9 steps) to 54 s (6 atoms, 504 k-points, 17 steps) on 16 vCPUs, summing to 3.0 min.", "r²SCAN single point with band energies (3 atoms, 6,000 k-points, bands at 766 k-points, spin-polarised): 36 s on 16 vCPUs (Intel Xeon).", "r²SCAN single point with density of states (3 atoms, 3,888 k-points, spin-polarised): 19 s on 16 vCPUs (Intel Xeon).", "r²SCAN+SOC single point with density of states (3 atoms, 3,888 k-points): 40 s on 16 vCPUs (Intel Xeon).", "Together these used 1.8 vCPU-hours."]}}